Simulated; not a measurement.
{"formula": "AgMg2InS4", "space_group": "I-42m", "property": "point defect", "of": {"defect": "Ag on Mg's site"}, "method": {"name": "HSE06 supercell at one k-point, with the atoms held where r²SCAN left them after a search in PBEsol, and corrected for its size", "program": "VASP 6.6.1, with our DFT code for the band gap and the permittivities, and pydefect 0.10.1 for the correction", "known_error": "This sort of defect wasn't checked systematically, but donors' levels deeper than 0.1 eV were 0.3 eV from measured ones on average, and anion vacancies' 0.5 eV; it binds localised holes less deeply than our study in r²SCAN, by up to 2 eV in the widest gaps."}, "notes": ["Charges from +3 to −3 were calculated, in a supercell of 48 atoms whose images lie 10.8 Å apart. There, at one mean-value k-point, away from Γ, VASP relaxed 22 defect structures with PBEsol, and then, with r²SCAN, the best at each charge that the defect held. A relaxation stops, often at its first step in the second functional, once it is predicted to gain under 4 meV more in the first or 8 meV in the second, and that gain is counted. One that runs out of steps may have up to 50 meV left. The size correction (after Kumagai and Oba) uses a static permittivity of 7.4 to 7.6 by axis.", "VASP then ran HSE06 on four of the defect's structures and on the perfect cell, with the atoms held. Those are the states that were stable in r²SCAN or might become so, with any other spin that lay lowest in PBEsol but that neither of the two could hold, and the hybrid hasn't tested any other charge. The valence-band top is the perfect cell's highest level, moved by r²SCAN's step from its k-point to the true top, and the gap of 2.8 eV is HSE06's by our DFT code.", "Where Ag has a partly filled d or f shell, its levels are less sure, since its structures and spins come from semilocal functionals, and a hybrid too can misplace such a shell.", "Each charge's spin was chosen at a k-point that splits degenerate levels, and in PBEsol unless another came close there, so a higher one may be the true one. Only the nearest neighbours are listed, so longer bonds may be left out.", "The remaining notes are on the crystal's structure and ground state.", "r²SCAN puts Cu's and Ag's filled d levels too high, so such a compound's gap is typically 0.6 to 1.1 eV too narrow, and can close."], "caution": "Some of these results are doubtful; see the notes after them.", "values": {"host_band_gap_eV": 2.82, "stable_charges": [1, 0, -1], "transition_levels": [{"charges": "+1/0", "above_valence_band_eV": 0.0, "below_conduction_band_eV": 2.81}, {"charges": "0/-1", "above_valence_band_eV": 0.83, "below_conduction_band_eV": 1.99}]}, "structure": {"cell": {"a": 5.797, "c": 11.238}, "sites": [["Ag", "2a", 0, 0, 0], ["Mg", "4d", 0, 0.5, 0.25], ["In", "2b", 0, 0, 0.5], ["S", "8i", 0.2429, 0.2429, 0.3698]], "relaxed_in": "r²SCAN", "starting_structure": "a calculated one from the Alexandria database"}, "ground_state": {"method": "r²SCAN", "program": "our DFT code", "energy_above_hull_meV_per_atom": 15, "magnetic_order": "none"}, "notes_on_the_results": {"notes": ["As the Fermi level rises through the gap, the defect's charge goes from +1 to 0, then −1. (+1/0) lies 0.00 eV above the valence-band top and 2.81 eV below the conduction-band bottom. (0/−1) lies 0.83 eV above the valence-band top and 1.99 eV below the conduction-band bottom.", "Counting from the valence-band top, the study from r²SCAN's energies, in the same gap, has (+1/0) unsettled at 0.36 eV; (0/−1) at 1.15 eV. That study's energy at a charge of 0 isn't plain r²SCAN's, whose self-interaction tends to spread a carrier. The trapped hole's energy is taken from its orbital, as calculated in the same structure without that carrier.", "At a charge of −1, it has 4 S at 2.55 Å, where Mg had 4 S at 2.45 Å. At a charge of 0, with one unpaired electron and 71% of the atoms' spin on one Ag and four S, it has 4 S at 2.52 Å, where Mg had 4 S at 2.45 Å. At a charge of +1, it has 4 S at 2.50 Å, where Mg had 4 S at 2.45 Å.", "With self-interaction taken out, the study in r²SCAN traps a hole 1.15 eV from the valence-band top, at a charge of 0. Methods can differ by half an eV or more on such a carrier, even on one structure.", "The level (+1/0) lies so near the valence-band top that the charge +1 may not be stable. HSE06 often makes so wide a gap too narrow, by a few tenths of an eV or, in the widest, by over 2 eV, so levels may lie further from one edge or both than is given, and one just inside the true gap may be missed."]}, "run_times": {"this_property": ["Our DFT code, r²SCAN single point (8 atoms, 75 k-points): 7 s on 4 vCPUs (AMD EPYC).", "Our DFT code, HSE06 single point (8 atoms, 75 k-points): 27 s on 16 vCPUs (AMD EPYC).", "Our DFT code, r²SCAN single point with band energies (8 atoms, 5×5×5 k-mesh, bands at 4 k-points): 8 s on 4 vCPUs (AMD EPYC).", "Our DFT code, r²SCAN DFPT Γ-point phonons, permittivity and Born charges with their ground state (8 atoms, 75 k-points, further k-points of its own for the field's response): 19 s on 16 vCPUs (AMD EPYC).", "pydefect, finite-size charge corrections, 33 runs: 2 to 3 s each on 4 vCPUs (AMD EPYC), summing to 78 s.", "Its runs, timed or not, include those on the perfect crystal, and the semilocal search for the defect's structures."]}}